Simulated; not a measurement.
{"step": "Ni(tmeda)(C2H5)Cl* + H* → Ni(tmeda)Cl* + C2H6*", "abbreviations": {"tmeda": "tetramethylethylenediamine, C6H16N2"}, "face": "NiAl(110)", "about": "Part of a network of reactions for the thermal atomic layer deposition of NiAl on itself. The slab was cut from the crystal at rev-vdW-DF2's lattice (a = 2.881 Å), and is 6.2 Å thick, with its lowest 50% of atoms held and Al and Ni outermost. In rev-vdW-DF2 it had the lowest surface energy of 8 endings of 5 low-index faces that aren't polar, each in its smallest cell, at chemical potentials midway between those of the film's equilibria with its two neighbouring solids. In rev-vdW-DF2's tests of this slab with Cl, CO and an adatom, a finer k-mesh than the energies' moved an energy of adsorption by up to 0.02 eV (1.2%), a wider cell (where the site was the same) by 0.01 eV (1.1%), and more held layers by 0.04 eV (2.9%), where the percentages are of those energies' mean size.", "method": "Plane-wave PAW DFT in our DFT code. rev-vdW-DF2 made the structures and vibrations, from starts that learned potentials proposed, and r²SCAN+rVV10, optB88-vdW and RPBE are single points on those structures. optB88-vdW is close kin to rev-vdW-DF2, so their agreement shows little, and RPBE has no dispersion, so it binds large fragments too weakly. A star marks what is adsorbed. Each fragment is alone in its cell on a clean face, where a film that grows is crowded and rough. Energies are electronic, with no zero-point energy unless they say so. The slab is Al56Ni56, with its lowest 56 atoms held, in a cell of 1.64 nm² by 25 Å, with a dipole correction. Its k-mesh is 2×2 shifted for structures and 3×3 for energies, which are extrapolated from a Gaussian smearing of 0.2 eV. Each energy had a search for lower electronic states. rev-vdW-DF2's also tested for a magnet, and the other methods have spin only where it found one. Wavenumbers are with the slab held still, so by the reduced mass the stretch of a bond to one of its atoms is too low, by up to about half where that atom is much the lighter. Reactants and products are each at their lowest found, and apart, from runs that aren't among those timed here. Atoms count as bonded within 1.22 times the sum of their covalent radii plus 0.1 Å, and hollows of different stacking aren't told apart.", "search": "The learned potential PET-MAD began 18 scans and 40 guesses with the bonds half made, and refined the lowest, which it also tried at 24 other places. Another learned potential climbed from 32 copies of the lowest tops. DFT tried 4 of the lowest paths, and a lower one may exist. Moves between sites and conformers are taken to be faster than the step. One calculator jumped between all these structures, which is the likely cause of any warning on its trajectory's energy.", "known_errors": ["Against 15 barriers of small molecules on Ru, Rh, Ir and NiAl, derived from measurements (three are those of functionals that match molecular beams, one of them RPBE), the mean absolute error was 0.41 eV (46% of the mean size) in rev-vdW-DF2, 0.50 (55%) in r²SCAN+rVV10, 0.35 (39%) in optB88-vdW and 0.16 (18%) in RPBE. On average rev-vdW-DF2 put the 7 from the gas 0.56 eV (77%) too low, the 5 splittings on the surface 0.29 eV (31%) too low and the 3 recombinations 0.28 eV (22%) too high. In rev-vdW-DF2, 29 differences between them of over 0.2 eV (0.87 on average) were 58% off, and 86% had the right sign. So rev-vdW-DF2 missed our pass mark (0.2 eV and 25%, with differences under 50% off and 85% right in sign). RPBE met it. Trends between faces are barely tested. No measured case had a halogen, a precursor or a large ligand, or was on Mo or a silicide.", "In all 26 whole reactions that were checked against tabulated enthalpies (of metal halides, carbonyls and RuO₄), all four methods put the way from the gaseous precursor to the film too far uphill, by a mean 1.6 to 1.9 eV a molecule (47% to 57% of the mean size). Their spread doesn't show this error, and how it's shared among the steps is unknown.", "A random 162 steps were searched again on PET-MAD alone, about three times as hard and from another seed. In rev-vdW-DF2 its top was over 0.1 eV lower (about 14% of a typical barrier) in 24, and that much higher in 11. Only 10 of the lower ones were converged saddles that lead to the products, and those were at most 0.5 eV lower.", "As a test of the program alone, VASP made r²SCAN+rVV10 single points on the same structures for 1099 steps of smaller fragments without spin. Its barriers differed from our DFT code's by a mean 0.004 eV (0.6% of their mean size), and by at most 0.03."], "outcome": "The top is a saddle that was converged on DFT's forces, with a negative curvature along its mode. DFT relaxations from its two sides gave the structures before and after it. Those could stop at 0.05 eV/Å, so either may be a shelf and no true minimum.", "top_above_the_reactants_eV": {"rev-vdW-DF2": 0.83, "r²SCAN+rVV10": 0.74, "optB88-vdW": 0.8, "RPBE": 0.86, "range": "0.12 eV, 15% of their mean size (0.09 eV without RPBE)"}, "reaction_energy_eV": {"rev-vdW-DF2": -1.47, "r²SCAN+rVV10": -1.34, "optB88-vdW": -1.48, "RPBE": -1.44, "range": "0.14 eV, 10% of their mean size (0.14 eV without RPBE)", "signs": "agree"}, "rates": {"about": "By transition-state theory, at kT/h over the highest in free energy of the top and the two sides, with no tunnelling, diffusion or count of equivalent paths. Where two fragments meet, a constant is per site, and is to be multiplied by both coverages. The adsorbate's atoms vibrate harmonically on a rigid slab, with imaginary modes and those under 50 cm⁻¹ raised to that, which understates the entropy of what is loosely bound.", "°C": [200, 300, 400], "forward": {"rev-vdW-DF2_zero_point_change_to_the_top_eV": -0.04, "rev-vdW-DF2_prefactor_over_the_top_at_300_°C_per_s": "2.1e+13", "log10_rate_constant_per_s": {"rev-vdW-DF2": [4.9, 6.4, 7.5], "r²SCAN+rVV10": [5.8, 7.2, 8.1], "optB88-vdW": [5.2, 6.6, 7.7], "RPBE": [4.5, 6.1, 7.2], "range": [1.3, 1.1, 0.9], "range_without_RPBE": [0.9, 0.8, 0.6]}}, "backward": {"rev-vdW-DF2_zero_point_change_to_the_top_eV": -0.14, "rev-vdW-DF2_prefactor_over_the_top_at_300_°C_per_s": "1.9e+11", "log10_rate_constant_per_s": {"rev-vdW-DF2": [-11.7, -7.7, -4.9], "r²SCAN+rVV10": [-9.4, -5.8, -3.3], "optB88-vdW": [-11.5, -7.6, -4.7], "RPBE": [-11.7, -7.7, -4.9], "range": [2.3, 1.9, 1.6], "range_without_RPBE": [2.3, 1.9, 1.6]}}}, "in_rev-vdW-DF2": {"apart": {"Ni(tmeda)(C2H5)Cl*": "Cl to 1 Al", "H*": "H to 1 Al and 2 Ni", "Ni(tmeda)Cl*": "Ni to 2 Al and 2 Ni; N to 1 Al; Cl to 1 Ni", "C2H6*": "no bond to the slab"}, "along_the_path": {"before": {"eV_against_the_top_on_the_structures_mesh": -0.62, "parting_Ni1–C2_Å": 1.93, "forming_C2–H34_Å": 3.11, "bonded": "Cl to 1 Al; H to 1 Al and 1 Ni"}, "top": {"eV_against_the_top_on_the_structures_mesh": 0.0, "parting_Ni1–C2_Å": 2.02, "forming_C2–H34_Å": 1.6, "bonded": "Cl to 1 Al"}, "after": {"eV_against_the_top_on_the_structures_mesh": -2.42, "parting_Ni1–C2_Å": 6.22, "forming_C2–H34_Å": 1.1, "bonded": "Ni to 2 Al and 1 Ni; Cl to 1 Al and 1 Ni"}}, "at_the_top": {"bonds_to_the_slab_Å": {"Cl33–Al(s)": [2.33]}, "own_bonds_Å": {"Ni1–C2": 2.02, "C2–C5": 1.53, "Ni1–N13": 2.19, "C9–N13": 1.47, "N13–C14": 1.48, "N13–C18": 1.48, "C18–C21": 1.51, "Ni1–N24": 2.15, "C21–N24": 1.49, "N24–C25": 1.48, "N24–C29": 1.48, "Ni1–Cl33": 2.42, "Ni1–H34": 1.55}, "bader_charge_e": -0.16, "bader_charges_e": {"Ni1": 0.62, "C2": -0.12, "C5": 0.01, "C9": 0.29, "N13": -0.94, "C14": 0.31, "C18": 0.31, "C21": 0.31, "N24": -0.94, "C25": 0.3, "C29": 0.27, "Cl33": -0.74}, "work_function_eV": {"clean": 4.87, "with_it": 3.28}, "moment_of_the_cell_μB": 0.9, "largest_move_of_a_slab_atom_Å": 0.13, "wavenumbers_cm-1": "774i 33 40 44 56 73 79 95 108 123 134 141 150 167 185 194 198 213 218 226 240 256 276 286 311 313 362 401 433 437 453 480 498 568 582 758 762 789 924 927 936 964 986 992 1002 1008 1029 1047 1076 1083 1107 1143 1166 1172 1193 1220 1230 1233 1262 1271 1334 1336 1366 1384 1386 1401 1409 1414 1418 1423 1425 1428 1433 1436 1440 1447 1449 1452 1457 1467 1500 2870 2880 2881 2891 2895 2897 2918 2925 2942 2961 2975 2980 2989 2994 2999 3009 3014 3027 3031 3052 3054", "structure_Å": "Ni1 0.00 0.00 3.13; C2 1.88 -0.72 3.17; H3 2.60 -0.39 2.40; H4 1.92 -1.82 3.22; C5 2.29 -0.06 4.50; H6 3.26 -0.49 4.81; H7 2.42 1.02 4.39; H8 1.59 -0.24 5.33; C9 -0.90 -2.94 3.14; H10 -1.37 -2.68 2.19; H11 0.14 -3.26 2.94; H12 -1.45 -3.79 3.59; N13 -0.91 -1.77 4.03; C14 -0.28 -2.17 5.31; H15 0.74 -2.52 5.11; H16 -0.86 -2.99 5.78; H17 -0.23 -1.32 6.01; C18 -2.31 -1.33 4.24; H19 -2.88 -2.10 4.79; H20 -2.77 -1.23 3.24; C21 -2.33 -0.01 4.97; H22 -1.88 -0.12 5.97; H23 -3.37 0.33 5.13; N24 -1.56 1.01 4.21; C25 -0.99 2.00 5.16; H26 -0.48 2.79 4.59; H27 -1.79 2.46 5.77; H28 -0.27 1.51 5.82; C29 -2.48 1.72 3.29; H30 -1.91 2.42 2.66; H31 -3.24 2.29 3.87; H32 -2.99 1.01 2.63; Cl33 0.83 2.15 2.42; H34 0.82 -0.65 1.98; Al(s) 0.71 1.84 0.12"}}, "notes": ["Whatever has over nine atoms other than H is in a wider cell than the rest. Each energy is taken against its own cell's clean slab.", "Past the top further bonds part, to give Ni(tmeda)* + C2H6* + Cl*, so the path doesn't end at the equation's products, and any backward rate follows only from detailed balance."], "run_times": ["a search for a fragment's poses with the learned potential PET-MAD (145 atoms): 1,138 s on 16 vCPUs (AMD EPYC).", "a search for a step's saddles with the learned potential PET-MAD (146 atoms): 2,519 s on 16 vCPUs (AMD EPYC).", "rev-vdW-DF2 search for a saddle and its ends in our DFT code, with the learned potential PET-MAD choosing the steps, 2 runs (146 atoms): 4,149 to 6,595 s each on 16 vCPUs (AMD EPYC).", "rev-vdW-DF2 relaxation of a slab in our DFT code (112 atoms): 39 s on 16 vCPUs (AMD EPYC).", "rev-vdW-DF2 single point on a slab in our DFT code, with a search for lower electronic states, 2 runs (112 atoms): 30 to 340 s each on 16 vCPUs (AMD EPYC).", "r²SCAN+rVV10 single point on a slab in our DFT code, with a search for lower electronic states (112 atoms): 181 s on 16 vCPUs (AMD EPYC).", "optB88-vdW single point on a slab in our DFT code, with a search for lower electronic states (112 atoms): 49 s on 16 vCPUs (AMD EPYC).", "RPBE single point on a slab in our DFT code, with a search for lower electronic states (112 atoms): 39 s on 16 vCPUs (AMD EPYC).", "searches for saddles and their ends with a learned potential, and not DFT (146 atoms): 31 s on one shared H100.", "rev-vdW-DF2 single point on a slab in our DFT code, with a search for lower electronic states (146 atoms): 2,130 s on 32 vCPUs (Intel Xeon).", "r²SCAN+rVV10 single point on a slab in our DFT code, with a search for lower electronic states (146 atoms): 269 s on 32 vCPUs (AMD EPYC).", "optB88-vdW single point on a slab in our DFT code, with a search for lower electronic states (146 atoms): 345 s on 32 vCPUs (Intel Xeon).", "RPBE single point on a slab in our DFT code, with a search for lower electronic states (146 atoms): 435 s on 32 vCPUs (Intel Xeon).", "rev-vdW-DF2 force constants of an adsorbate by finite differences in our DFT code, 6 runs (146 atoms): 1,536 to 4,773 s each on 16 vCPUs (AMD EPYC, Intel Xeon)."]}